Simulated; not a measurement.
{"formula": "B3S3Br3", "space_group": "P2_1/c", "property": "orbital make-up of the electronic states", "method": {"name": "r²SCAN+rVV10, with Löwdin's projections of the states", "program": "our DFT code", "known_error": "In our tests on 61 crystals, our DFT code and VASP agreed within 0.05 eV on a centre and 1 point on a share nine times in ten, but another choice of orbitals often changes a share by 10 to 60% of itself, and typically moves a centre by 0.1 eV, or by 0.3 for an early metal's d and 0.7 for a metal's p."}, "notes": ["Our DFT code projects the states on free atoms' orbitals, made orthogonal by Löwdin's method, and our own script averages over energy, so counts and shares are approximate.", "A shell's centre is the mean energy of the middle 80% of its filled states, over all its element's atoms, and its marks are the means around their 10% and 90% points. Its count includes its share of the bonds, so a formally empty shell has one too.", "Energies are from the valence-band top, and states are counted down to −17 eV. A shell may have gaps between its marks, so its centre is a mean and needn't be a level. Weight in a distant band can pull a mark far out, and the centre too.", "The shares of the highest filled and the lowest empty state are means over any states that are degenerate with them. Those within 0.3 eV can differ, since a flatter band nearby can outweigh that state.", "The rest of the states lies in shells that aren't named, such as most elements' outer s, or in no orbital, as between the atoms.", "These states are calculated without spin–orbit coupling, which would split Br 4p.", "The remaining notes are on the crystal's structure and ground state.", "In a crystal of molecules, the gap in r²SCAN+rVV10 was typically 35 to 45% narrower than by G₀W₀ in our tests."], "caution": "The crystal's structure or ground state is in some doubt; see the notes after the results.", "structure": {"cell": {"a": 13.722, "b": 4.012, "c": 17.822, "beta": 115.57}, "sites": [["B", "4e", 0.1214, 0.2096, 0.1664], ["B", "4e", 0.2612, 0.0296, 0.5941], ["B", "4e", 0.3345, 0.0221, 0.7746], ["S", "4e", 0.132, 0.2159, 0.5707], ["S", "4e", 0.2155, 0.2825, 0.273], ["S", "4e", 0.3704, -0.0879, 0.6919], ["Br", "4e", 0.0121, 0.5079, 0.3477], ["Br", "4e", 0.2869, -0.0594, 0.4983], ["Br", "4e", 0.4429, -0.083, 0.8841]], "relaxed_in": "r²SCAN+rVV10", "starting_structure": "a calculated one from the Materials Project"}, "values": {"filled_shells": {"B 2p": {"electrons_per_atom": 2.2, "centre_eV": null, "lower_mark_eV": null, "upper_mark_eV": -1.6}, "S 3p": {"electrons_per_atom": 4.2, "centre_eV": -2.5, "lower_mark_eV": null, "upper_mark_eV": -0.4}, "Br 4p": {"electrons_per_atom": 5.1, "centre_eV": -1.66, "lower_mark_eV": -4.6, "upper_mark_eV": -0.3}}, "shares_within_0.3_eV_of_the_valence_band_top_percent": {"Br 4p": 66, "S 3p": 32, "B 2p": 1, "the rest": 1}, "shares_within_0.3_eV_of_the_conduction_band_bottom_percent": {"B 2p": 66, "S 3p": 15, "Br 4p": 10, "the rest": 9}, "shares_of_the_highest_filled_state_percent": {"Br 4p": 88, "S 3p": 10, "B 2p": 2, "the rest": 1}, "shares_of_the_lowest_empty_state_percent": {"B 2p": 63, "S 3p": 16, "Br 4p": 10, "the rest": 11}}, "ground_state": {"method": "r²SCAN+rVV10", "program": "our DFT code", "energy_above_hull_meV_per_atom": 0, "magnetic_order": "none"}, "notes_on_the_results": {"notes": ["Part of B 2p lies far down, among the s bands, which pull its lower mark down to −13.5 eV, and can pull its centre too, which comes out at −5.72 eV, so neither is given as a value.", "Part of S 3p lies far down, among the s bands, which pull its lower mark down to −6.4 eV, so that isn't given as a value.", "The remaining notes are on the crystal's structure and ground state.", "The crystal's relaxation moved far from the starting structure."]}, "run_times": {"this_property": ["Our DFT code, r²SCAN+rVV10 single point with density of states (36 atoms, 54 k-points, 280-point k-mesh for the density of states): 2.6 min on 16 vCPUs (Intel Xeon)."]}}